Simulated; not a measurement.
{"formula": "SrLaPt2As2", "space_group": "P-3m1", "property": "electron–phonon coupling and superconductivity", "method": {"name": "Harmonic phonons and their coupling to the electrons by linear response in PBEsol, with spin–orbit coupling, and then the isotropic Eliashberg equations, with an assumed μ* of 0.13, the conventional value (arXiv:cond-mat/9604124), which we take at the phonons' root mean square energy", "program": "dft", "known_error": "In our tests on 11 heavy superconductors it gave 0.4 to 3.4 times the measured transition temperatures, and typically 0.8 times."}, "notes": ["The mesh of phonons stands for a supercell 11 Å wide. The electrons' smearing of 0.4 eV, with which the phonons were calculated, can hide a weak charge-density wave. For the sums over the Fermi surface, the phonons and their coupling were interpolated onto a much denser mesh.", "A transition temperature of zero means that none was found down to 0.1 K.", "It's in PBEsol since we don't run r²SCAN's linear response with spin–orbit coupling."], "caution": "Some of these results are doubtful; see the notes after them.", "structure": {"cell": {"a": 4.32, "c": 8.593}, "sites": [["Sr", "1a", 0, 0, 0], ["La", "1b", 0, 0, 0.5], ["Pt", "2d", "1/3", "2/3", 0.2592], ["As", "2d", "1/3", "2/3", 0.7429]], "relaxed_in": "r²SCAN", "starting_structure": "a calculated one from the Alexandria database"}, "values": {"electron_phonon_coupling_lambda": 0.33, "lambda_by_the_element_that_moves": {"Sr": 0.03, "La": 0.05, "Pt": 0.14, "As": 0.1}, "three_lowest_branches_share_of_lambda_percent": 29, "most_strongly_coupled_share_of_the_zone_that_gives_half_of_lambda_percent": 39, "superconducting_temperature_K": 0.0, "superconducting_temperature_at_other_mu_star_K": {"0.10": 0.11, "0.16": 0}, "superconducting_temperature_anisotropic_K": 0.0, "sommerfeld_coefficient_with_phonon_enhancement_mJ_per_K2_per_mol_of_formula_units": 5.3, "states_of_both_spins_at_fermi_level_per_eV_per_atom": 0.28, "plasma_energy_eV": 3.5, "root_mean_square_fermi_speed_1e6_m_per_s": 0.6, "coupling_weighted_logarithmic_mean_phonon_energy_meV": 10, "coupling_weighted_root_mean_square_phonon_energy_meV": 13, "lambda_times_mean_square_phonon_energy_meV2": 59, "phonon_energy_below_which_half_of_lambda_lies_meV": 8.9, "highest_phonon_energy_meV": 29}, "ground_state": {"method": "r²SCAN", "program": "dft", "energy_above_hull_meV_per_atom": 0, "magnetic_order": "none"}, "notes_on_the_results": {"notes": ["The values aren't for the structure given, but for the one to which it relaxes again in PBEsol without spin–orbit coupling, where its volume is 2.8% smaller.", "With an eighth of the points on the mesh for the Fermi surface, λ comes out within 1%. The full mesh's density of states is within 3% of the converged one. The phonons' own mesh wasn't refined. The phonons were calculated directly at none of the wavevectors that would double the primitive cell, so an instability there could be missed."]}, "run_times": {"this_property": ["PBEsol single point, 2 runs (6 atoms): 9 s (81 k-points) and 9 s (882 k-points) on 4 vCPUs.", "PBEsol relaxation (6 atoms, 375 k-points, 5 steps): 23 s on 4 vCPUs (Intel Xeon).", "PBEsol+SOC DFPT electron–phonon coupling with its ground state, Boltzmann resistivity and Eliashberg equations (6 atoms, 243 k-points, 9-point q-mesh, 4,608-point fine k- and q-mesh): 96 min on 60 vCPUs (Intel Xeon).", "Together these used 96 vCPU-hours."]}}